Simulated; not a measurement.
{"formula": "CaCuRhO4", "space_group": "C2/c", "property": "electric field gradients and quadrupole couplings", "method": {"name": "r²SCAN+U (U = 3 eV on Cu)", "program": "dft", "known_error": "In our tests on 74 crystals, none a known magnet or with a U, 83 quadrupole couplings lay typically 10% from the measured ones, but small ones can be far off, and in four salts with nearly degenerate d orbitals Fe's Mössbauer splittings were mostly 1.6 to 3 times too large."}, "notes": ["The gradients are for atoms at rest. Vzz is the tensor's principal value of largest size. A coupling is the size of eQVzz/h, for the isotope's tabulated quadrupole moment Q (Stone, IAEA, INDC(NDS)-0833, 2021). A site's number counts its element's sites in the structure's order.", "The gradients are those of the magnetic state, whose order, uneven filling of the orbitals or slight distortion can give a site a gradient or an asymmetry that the structure's symmetry forbids. Where it makes a site's atoms differ, the largest is given. An NQR line leaves out the hyperfine field of that order, which would split it.", "The remaining notes are on the crystal's structure and ground state.", "r²SCAN+U can choose the wrong magnetic order, or give one to a crystal that really has none.", "With a U, an order of the d orbitals can distort a crystal far more than it really does."], "caution": "Some of these results are doubtful; see the notes after them.", "values": {"sites": {"Ca": {"Vzz_1e21_V_per_m2": 4.06, "asymmetry": 0.46, "isotope": "43Ca", "quadrupole_coupling_size_MHz": 4.0, "highest_NQR_line_MHz": 0.84}, "Cu": {"Vzz_1e21_V_per_m2": -10.0, "asymmetry": 0.39, "Vzz_axis": "at 87° to its shortest bond (to O)", "isotope": "63Cu", "quadrupole_coupling_size_MHz": 53.4, "highest_NQR_line_MHz": 27.4}, "Rh": {"Vzz_1e21_V_per_m2": 14.2, "asymmetry": 0.79}, "O1": {"Vzz_1e21_V_per_m2": 4.89, "asymmetry": 0.69, "isotope": "17O", "quadrupole_coupling_size_MHz": 3.03, "highest_NQR_line_MHz": 0.844}, "O2": {"Vzz_1e21_V_per_m2": 6.61, "asymmetry": 0.94, "isotope": "17O", "quadrupole_coupling_size_MHz": 4.09, "highest_NQR_line_MHz": 1.09}}}, "structure": {"cell": {"a": 6.841, "b": 9.986, "c": 5.707, "beta": 123.12}, "sites": [["Ca", "4e", 0, 0.3992, 0.25], ["Cu", "4a", 0, 0, 0], ["Rh", "4c", 0.25, 0.25, 0], ["O", "8f", 0.0682, 0.2513, 0.5829], ["O", "8f", 0.2346, 0.0475, 0.922]], "relaxed_in": "r²SCAN+U (U = 3 eV on Cu)", "starting_structure": "a calculated one from the Alexandria database"}, "ground_state": {"method": "r²SCAN+U", "program": "dft", "energy_above_hull_meV_per_atom": 64, "magnetic_order": "ferromagnetic", "kind_of_order_is_decided_in_this_method": false}, "notes_on_the_results": {"notes": ["By Löwdin's projections, Cu's d orbitals hold 9.34 electrons, and dxy + dx²−y² − (dxz + dyz)/2 − dz² is −0.55, with z along the axis of Vzz. These counts move charge from anions to cations, so they compare only between sites with like neighbours, and to about 0.03 electron. A positive imbalance makes Vzz more positive, but uneven p orbitals, which aren't counted, often outweigh it.", "At Ca, Rh, O1 and O2, a coarser mesh of k-points may change the gradient by up to a quarter, or by 0.04 × 10²¹ V/m² where it is small.", "Where the asymmetry is near 1, Vzz's sign and axis say little.", "The remaining notes are on the crystal's structure and ground state.", "The crystal's relaxation began in space group Imma with 14 atoms in the primitive cell, and didn't keep that symmetry.", "The magnetic order is undecided, since the lowest states are too close to rank with confidence.", "The gap depends on the order: in r²SCAN+U and on the same k-points, another state, with opposed spins and no net moment, has a gap of 0.44 eV.", "The electrons with a U may settle in several states, and this is the lowest that a search found in this cell.", "The crystal comes out as a metal with its U, which suits insulators: a U favours moments, and an order of charges or orbitals that would open a gap can be missed.", "The ground state leaves out spin–orbit coupling, which is strong on Rh, and can change or remove the moments, and with them the order and any gap."]}, "run_times": {"this_property": ["r²SCAN+U single point with electric field gradients, 2 runs (28 atoms, spin-polarised): 94 s (180 k-points) and 2.9 min (360 k-points) on 16 vCPUs (Intel Xeon).", "r²SCAN+U single point (28 atoms, 288 k-points, spin-polarised): 3.2 min on 16 vCPUs (Intel Xeon).", "Together these used 2.0 vCPU-hours."]}}